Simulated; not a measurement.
{"material": "amorphous SiO₂/largely crystalline HfO₂ with an oxide layer of 75% Al and 25% Gd", "family": "dipole layers between amorphous silica and largely crystalline hafnia", "design": {"dopant": "Al", "codopant": "Gd", "share": 25}, "added_cations_1e14_per_cm2": {"Al": 5.44, "Gd": 1.81}, "method": "Learned potentials made this structure. NEP89 quenched the two films, and PET-MAD relaxed them, and then, with every mass set to 25 u, melted the middle of the stack at 5000 K, held it at 3200 K for 4.5 ps, cooled it to 1400 K in 9 ps and then to 100 K, and relaxed it. r²SCAN in VASP at 420 eV (PAW, Γ point, dipole correction) then relaxed it for up to 12 steps, towards 0.12 eV/Å. Atoms tagged 0 stayed where the potentials put them, and those tagged 2 moved as one body. A threshold shift is the vacuum step of a blank, which is the same stack with a layer of HfO₂, less this stack's. The learned potential is poor for open 4f shells, so it melted Y in place of Gd, and only the DFT relaxation tells the two apart. There Gd is trivalent, with its 4f electrons held in the core, so their levels are left out of the gap. Our DFT code has no PAW file of Eu, Gd or Yb with 4f in the core, so VASP calculated these cells. The undoped ones are our DFT code's.", "check_against_measurements": "This method missed its check: for six elements, differences between mean shifts were 0.32 V off, where 0.25 was allowed and predicting no change gives 0.44. That supports a large change's direction, and not its size. The other quantities are unchecked. Measured with Al alone, in other stacks: +40 mV for each 10¹⁴/cm² (Suarez-Segovia et al., IEEE Electron Device Letters), and +0.12 V for 0.56 nm of its oxide (Zheng et al., IEEE Transactions on Electron Devices, 2022). Measured with Gd alone, in other stacks: about −0.35 V from a cap of unknown dose, though +0.11 V without the gate's silicon overlayer (Caraveo-Frescas et al., Applied Physics Letters, 2012).", "limits": "There is no silicon channel, gate metal or fixed charge, and the layer was put at the interface by hand. The potentials have no explicit long-range electrostatics. PET-MAD's energies favour large dipoles more than r²SCAN's do, so it probably exaggerates differences between layers. The slab's free faces can set its gap. The melt's height is fixed by an assumed volume for each oxide, which the added thickness mostly repeats.", "note": "This is one small glass. Its step scatters from glass to glass by 0.6 to 1.2 V, depending on the layer, so only the mean of many is a prediction. A state's shares are of its weight inside VASP's PAW spheres, and another division would give other shares.", "zero_of_the_shifts": "The blank only adds HfO₂ to HfO₂, which should shift nothing, yet its vacuum step lies 0.26 ± 0.05 V from that of the stack with no layer, for an unknown cause. So the zero of these shifts is unsure by about that much, and those from the blank were mostly more negative than the measured ones. This layer's mean shift is negative from the blank and positive from the stack with no layer, so the calculation doesn't show which way it moves a threshold.", "threshold_shift_of_all_cells_V": {"mean": -0.094, "standard_error": 0.076, "cells": 127, "mean_from_the_stack_with_no_layer": 0.171}, "r2SCAN": {"vacuum_step_hafnia_less_silica_eV": -2.065, "slab_gap_eV": 3.473, "highest_filled_state_shares": {"O": 0.93, "Si": 0.0, "Hf": 0.01, "Al": 0.0, "Gd": 0.06}, "lowest_empty_state_shares": {"O": 0.16, "Si": 0.0, "Hf": 0.84, "Al": 0.0, "Gd": 0.0}, "threshold_shift_V": 0.405, "largest_force_left_eV_per_angstrom": 0.11, "dopants": {"Al": {"effective_coordination_number": 4.04, "oxygen_bond_angstrom": 1.774, "share_of_its_oxygens_on_Si": 0.29, "share_of_its_oxygens_on_Hf": 0.62}, "Gd": {"effective_coordination_number": 4.33, "oxygen_bond_angstrom": 2.229, "share_of_its_oxygens_on_Si": 0.22, "share_of_its_oxygens_on_Hf": 0.78}}, "Si_O_Si_bridges": 44, "oxygens_on_one_Si": 8, "O_O_bonds": 0}, "structure_from_the_learned_potentials": {"cell_angstrom": [10.5, 10.5, 29.0], "elements": "O O O O O O Si O O O O Si O Si O O O O O O Si Si O O O Si O O Si Si O O Si O O O Si Si O O O Si O Si O Si O O O O O Si Si Si O O Si Si O Si O Si O Si O O O Si O O O Si O Hf Hf O O Hf O Hf Hf O O Hf O O Hf O O O O O Hf Hf Hf O O O O O O Hf O Hf O O O Hf O Hf O Hf Hf Hf O O Hf O O O O O O Hf O O O O O O O O Hf O O O Hf Hf O O Hf Hf O O O Al O Al O O Gd O O O O O O Al Al O Gd Al O Al", "tags": "01110010100100101010101110010100001011001011010001100111001001001101110112221122112222222111111122212222122211122111112121111222112112212122211111111111111111111111", "positions_angstrom": [[5.513, 0.102, 5.7], [9.608, 0.625, 9.941], [10.351, 6.329, 12.213], [6.288, 6.854, 10.363], [1.048, 9.253, 6.463], [4.401, 6.578, 8.588], [4.31, 3.726, 9.805], [0.268, 1.223, 5.658], [6.772, 1.908, 12.322], [9.171, 1.807, 7.645], [7.974, 6.078, 5.53], [5.705, 3.108, 12.201], [6.774, 4.021, 6.509], [9.333, 6.546, 8.272], [8.158, 10.305, 12.043], [2.059, 8.61, 8.777], [9.964, 8.743, 11.029], [5.366, 3.629, 8.59], [9.225, 6.587, 9.895], [2.837, 3.448, 9.15], [5.172, 7.652, 9.495], [8.251, 4.642, 6.309], [4.387, 5.115, 10.667], [8.126, 7.479, 12.447], [6.612, 4.419, 11.746], [6.03, 10.327, 8.714], [4.247, 4.987, 6.546], [6.398, 0.298, 10.184], [10.263, 1.562, 8.797], [2.527, 8.596, 10.328], [8.074, 7.434, 7.717], [4.642, 2.486, 6.291], [9.298, 1.867, 6.024], [9.106, 3.44, 5.587], [0.149, 0.453, 12.361], [2.879, 0.58, 6.199], [6.692, 0.378, 11.766], [1.386, 6.064, 11.866], [4.71, 0.629, 8.173], [7.489, 8.835, 5.604], [9.127, 3.329, 16.423], [4.408, 0.924, 6.583], [1.934, 7.216, 10.908], [1.752, 0.673, 12.126], [7.22, 0.104, 7.66], [5.715, 5.748, 11.408], [5.75, 8.758, 8.476], [9.016, 5.047, 7.698], [2.831, 7.26, 6.642], [1.933, 2.034, 11.25], [2.193, 9.926, 11.156], [1.318, 0.357, 6.579], [1.547, 7.996, 7.369], [1.618, 3.268, 10.273], [2.198, 6.295, 13.288], [1.541, 4.61, 11.186], [7.268, 7.373, 6.284], [4.265, 6.544, 6.966], [5.505, 10.076, 12.495], [5.257, 3.793, 6.978], [1.049, 0.831, 8.116], [5.128, 9.434, 13.933], [5.643, 7.14, 6.324], [7.098, 10.354, 6.048], [4.69, 2.674, 11.009], [4.139, 8.424, 10.459], [0.276, 7.023, 7.652], [9.606, 10.287, 11.332], [3.842, 8.489, 13.947], [0.256, 2.968, 9.455], [8.124, 0.929, 5.386], [9.31, 7.286, 11.392], [9.489, 1.732, 19.254], [0.452, 1.812, 23.183], [0.453, 7.067, 23.181], [5.705, 2.965, 23.604], [1.727, 7.364, 16.19], [5.668, 3.762, 18.135], [9.206, 8.216, 23.606], [9.203, 9.652, 22.077], [7.09, 10.257, 15.856], [0.928, 4.64, 15.186], [2.197, 8.214, 23.607], [7.452, 7.068, 23.186], [7.452, 0.562, 21.596], [3.952, 0.562, 21.594], [2.202, 4.401, 22.084], [5.703, 8.216, 23.614], [9.203, 5.774, 23.555], [5.771, 7.233, 19.885], [1.306, 2.147, 16.785], [9.155, 9.773, 19.951], [7.563, 0.428, 19.178], [2.314, 8.437, 17.72], [8.862, 3.419, 18.404], [9.583, 6.941, 18.823], [7.456, 3.289, 21.79], [3.952, 5.814, 21.599], [0.456, 5.805, 21.602], [8.526, 10.391, 17.452], [0.454, 3.279, 21.792], [3.952, 7.064, 23.186], [5.7, 0.524, 23.551], [2.201, 9.649, 22.076], [7.446, 4.933, 18.124], [0.452, 8.529, 21.783], [2.205, 5.772, 23.556], [5.704, 4.405, 22.08], [3.913, 4.891, 17.99], [2.512, 3.238, 18.149], [0.511, 9.427, 17.931], [5.702, 9.653, 22.082], [9.206, 4.403, 22.083], [7.573, 6.309, 19.524], [5.645, 9.974, 19.953], [9.207, 4.688, 19.998], [4.014, 6.189, 19.522], [7.541, 1.404, 15.129], [2.2, 2.961, 23.612], [7.103, 2.338, 18.642], [3.953, 3.287, 21.795], [2.046, 7.025, 19.191], [2.232, 9.729, 19.952], [3.758, 0.496, 19.364], [3.734, 5.687, 15.066], [9.201, 0.522, 23.55], [3.953, 8.536, 21.797], [0.452, 0.555, 21.598], [5.64, 4.723, 19.95], [2.271, 4.548, 19.946], [7.451, 5.815, 21.602], [5.15, 3.453, 13.685], [9.223, 8.512, 17.468], [9.203, 2.964, 23.609], [5.701, 5.774, 23.554], [1.994, 1.708, 19.393], [7.453, 1.818, 23.179], [0.436, 0.337, 19.455], [7.452, 8.536, 21.795], [2.201, 0.52, 23.548], [3.951, 1.814, 23.18], [0.554, 5.705, 19.507], [4.335, 2.302, 18.708], [5.026, 0.07, 15.099], [4.228, 7.869, 18.138], [5.755, 8.631, 18.644], [8.664, 8.448, 15.582], [4.508, 4.106, 15.221], [5.982, 4.021, 16.171], [5.275, 6.433, 12.764], [7.606, 3.695, 14.801], [7.809, 5.768, 14.672], [7.394, 7.998, 18.261], [3.158, 10.313, 17.518], [3.546, 3.021, 16.196], [6.093, 10.217, 17.685], [0.505, 4.26, 18.023], [3.902, 6.795, 13.666], [7.83, 7.419, 14.206], [6.484, 8.661, 14.475], [3.016, 1.017, 15.568], [1.927, 5.991, 15.116], [2.463, 0.79, 13.544], [0.345, 3.523, 16.294]]}, "structure_after_r2SCAN": {"cell_angstrom": [10.5, 10.5, 29.0], "elements": "O O O O O O Si O O O O Si O Si O O O O O O Si Si O O O Si O O Si Si O O Si O O O Si Si O O O Si O Si O Si O O O O O Si Si Si O O Si Si O Si O Si O Si O O O Si O O O Si O Hf Hf O O Hf O Hf Hf O O Hf O O Hf O O O O O Hf Hf Hf O O O O O O Hf O Hf O O O Hf O Hf O Hf Hf Hf O O Hf O O O O O O Hf O O O O O O O O Hf O O O Hf Hf O O Hf Hf O O O Al O Al O O Gd O O O O O O Al Al O Gd Al O Al", "tags": "01110010100100101010101110010100001011001011010001100111001001001101110112221122112222222111111122212222122211122111112121111222112112212122211111111111111111111111", "positions_angstrom": [[5.513, 0.102, 5.7], [9.632, 0.583, 9.926], [10.453, 6.306, 12.213], [6.317, 6.786, 10.324], [1.048, 9.253, 6.463], [4.401, 6.578, 8.588], [4.311, 3.685, 9.791], [0.268, 1.223, 5.658], [6.776, 1.801, 12.33], [9.171, 1.807, 7.645], [7.974, 6.078, 5.53], [5.717, 3.009, 12.117], [6.774, 4.021, 6.509], [9.333, 6.546, 8.272], [8.212, 10.229, 12.021], [2.059, 8.61, 8.777], [10.009, 8.684, 11.026], [5.366, 3.629, 8.59], [9.278, 6.529, 9.886], [2.837, 3.448, 9.15], [5.208, 7.628, 9.488], [8.251, 4.642, 6.309], [4.398, 5.056, 10.678], [8.165, 7.298, 12.385], [6.637, 4.305, 11.651], [6.03, 10.327, 8.714], [4.247, 4.987, 6.546], [6.413, 0.258, 10.192], [10.263, 1.562, 8.797], [2.563, 8.503, 10.308], [8.074, 7.434, 7.717], [4.642, 2.486, 6.291], [9.298, 1.867, 6.024], [9.106, 3.44, 5.587], [0.189, 0.413, 12.342], [2.879, 0.58, 6.199], [6.734, 0.264, 11.766], [1.473, 5.972, 11.862], [4.71, 0.629, 8.173], [7.489, 8.835, 5.604], [9.341, 2.9, 16.233], [4.408, 0.924, 6.583], [2.02, 7.089, 10.863], [1.794, 0.585, 12.062], [7.22, 0.104, 7.66], [5.765, 5.666, 11.368], [5.75, 8.758, 8.476], [9.016, 5.047, 7.698], [2.831, 7.26, 6.642], [1.972, 1.923, 11.164], [2.179, 9.807, 11.139], [1.318, 0.357, 6.579], [1.547, 7.996, 7.369], [1.633, 3.206, 10.264], [2.299, 6.136, 13.284], [1.566, 4.496, 11.238], [7.268, 7.373, 6.284], [4.265, 6.544, 6.966], [5.616, 9.861, 12.486], [5.257, 3.793, 6.978], [1.049, 0.831, 8.116], [5.293, 9.166, 13.91], [5.643, 7.14, 6.324], [7.098, 10.354, 6.048], [4.71, 2.576, 10.928], [4.175, 8.378, 10.468], [0.276, 7.023, 7.652], [9.654, 10.233, 11.305], [3.948, 8.296, 14.019], [0.245, 2.955, 9.478], [8.124, 0.929, 5.386], [9.387, 7.21, 11.37], [9.709, 1.242, 19.093], [0.674, 1.249, 22.973], [0.675, 6.504, 22.971], [5.927, 2.402, 23.395], [1.718, 6.884, 16.209], [5.886, 3.22, 17.977], [9.429, 7.653, 23.396], [9.426, 9.089, 21.867], [7.344, 9.845, 15.741], [1.129, 4.172, 14.985], [2.42, 7.651, 23.397], [7.674, 6.505, 22.976], [7.674, -0.001, 21.387], [4.174, -0.001, 21.385], [2.425, 3.838, 21.874], [5.925, 7.653, 23.404], [9.425, 5.211, 23.345], [6.018, 6.672, 19.67], [1.448, 1.645, 16.702], [9.386, 9.257, 19.765], [7.777, -0.087, 19.028], [2.501, 7.954, 17.676], [9.075, 2.9, 18.196], [9.814, 6.434, 18.65], [7.678, 2.726, 21.58], [4.175, 5.251, 21.389], [0.678, 5.242, 21.392], [8.758, 9.898, 17.316], [0.676, 2.716, 21.582], [4.174, 6.502, 22.976], [5.922, -0.039, 23.341], [2.424, 9.086, 21.866], [7.658, 4.402, 17.952], [0.675, 7.966, 21.573], [2.428, 5.209, 23.346], [5.926, 3.842, 21.87], [4.15, 4.377, 17.847], [2.701, 2.742, 18.018], [0.714, 8.966, 17.785], [5.924, 9.09, 21.872], [9.429, 3.84, 21.874], [7.825, 5.784, 19.323], [5.865, 9.416, 19.786], [9.443, 4.154, 19.794], [4.252, 5.674, 19.345], [7.803, 0.978, 15.007], [2.423, 2.398, 23.403], [7.335, 1.809, 18.44], [4.175, 2.724, 21.585], [2.289, 6.497, 19.1], [2.453, 9.184, 19.75], [3.989, -0.023, 19.172], [3.834, 5.41, 15.047], [9.424, -0.041, 23.34], [4.176, 7.973, 21.587], [0.674, -0.008, 21.388], [5.852, 4.155, 19.782], [2.461, 3.999, 19.762], [7.674, 5.252, 21.392], [5.11, 3.32, 13.565], [9.46, 8.023, 17.3], [9.425, 2.401, 23.4], [5.923, 5.211, 23.344], [2.248, 1.176, 19.245], [7.675, 1.255, 22.969], [0.648, -0.131, 19.27], [7.674, 7.973, 21.585], [2.424, -0.044, 23.338], [4.174, 1.251, 22.97], [0.772, 5.196, 19.314], [4.546, 1.759, 18.464], [5.283, -0.191, 15.067], [4.432, 7.362, 17.984], [5.989, 8.1, 18.455], [8.834, 8.029, 15.433], [4.591, 3.806, 15.169], [6.111, 3.52, 16.02], [5.358, 6.33, 12.749], [7.766, 3.265, 14.607], [7.899, 5.387, 14.519], [7.64, 7.483, 18.085], [3.373, 9.783, 17.378], [3.606, 2.666, 16.055], [6.335, 9.71, 17.557], [0.74, 3.811, 17.814], [3.999, 6.593, 13.71], [7.925, 7.053, 14.116], [6.612, 8.316, 14.411], [3.181, 0.597, 15.454], [2.013, 5.607, 15.045], [2.574, 0.658, 13.439], [0.567, 3.051, 16.107]]}, "run_times": ["melt and quench of 2 cells with the learned potential PET-MAD, 64 runs (164 atoms): 2,095 to 5,584 s each on 4 vCPUs (AMD EPYC, Intel Xeon).", "r²SCAN relaxation in VASP, 128 runs (164 atoms): 663 to 18,390 s each on 16 vCPUs (AMD EPYC, Intel Xeon).", "HSE06 single point in VASP, 4 runs (164 atoms): 1,049 to 1,639 s each on 16 vCPUs (AMD EPYC, Intel Xeon)."]}